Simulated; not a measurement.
{"formula": "Ba3U2PuS9", "space_group": "C2/m", "property": "magnetic ground state among collinear orders", "method": {"name": "r²SCAN+rVV10", "program": "dft", "known_error": "On compounds of Ce, Yb and the actinides in our tests, it told rightly whether a magnet has a net moment or is an antiferromagnet in 29 of 41, and gave moments to 30 of 43 that have no magnetic order."}, "notes": ["The moments are spins alone, and a site's is that within a sphere whose radius is about 0.4 of its atom's shortest bond.", "A label such as S2 counts that element's sites, in the structure's order.", "The values with spin–orbit coupling rest on a further run, with no atom moved and the spins started along c. All the others leave it out. A small change in an actinide's spin doesn't show that the coupling matters little.", "The polarisation is averaged over about 0.1 eV.", "A partly filled 5f shell has several states in r²SCAN, and a calculation can end in one that is up to 0.1 eV per atom above the lowest, with another gap and another ranking of the magnetic orders. An order of the 5f electrons can distort a crystal far more here than it really does: in our tests it strained a cubic one by 3.5%.", "The moments on uranium and plutonium are the spins alone, without the orbital moment, which opposes the spin and is usually as large or larger. The real moments on uranium and plutonium, and their order, may be quite different, or they may vanish. With five 5f electrons plutonium's real moment is about 1 μB at most, and with six it is zero, so a larger spin here doesn't mean a larger real moment.", "r²SCAN+rVV10 can give a metal moments that are too large, or that the real one lacks, and can choose the wrong order."], "caution": "Some of these results are doubtful; see the notes after them.", "values": {"magnetic_order": "ferromagnetic", "kind_of_order_is_decided_in_this_method": true, "net_moment_μB_per_formula_unit": 8.0, "magnetisation_T": 0.22, "site_moments_μB": {"U": 1.56, "Pu": 4.5, "S2": -0.07, "S1": -0.05, "S4": -0.06, "S3": -0.07}, "spin_polarisation_at_fermi_level_percent": 100, "whole_band_gap_of_the_insulating_spin_eV": 2.37, "with_spin_orbit": {"sizes_of_spin_moments_μB": {"U": 1.44, "Pu": 4.26}, "net_spin_moment_μB_per_formula_unit": 7.57}, "without_it_on_the_same_k_points": {"sizes_of_spin_moments_μB": {"U": 1.57, "Pu": 4.5}, "net_spin_moment_μB_per_formula_unit": 8.0}, "list_of_orders_from_another_structure_or_filling": [{"order": "parallel spins", "energy_meV_per_magnetic_atom": 0}, {"order": "spins opposed in none of the Pu–U pairs at 5.09 Å, all at 5.22 Å and none of the U–U pairs at 5.23 Å", "energy_meV_per_magnetic_atom": 15.4}, {"order": "parallel spins on Pu with U opposed", "energy_meV_per_magnetic_atom": 35}, {"order": "spins opposed in all of the Pu–U pairs at 5.09 Å, all at 5.22 Å and all of the U–U pairs at 5.23 Å", "energy_meV_per_magnetic_atom": 86}]}, "structure": {"cell": {"a": 12.763, "b": 7.307, "c": 9.108, "beta": 90.6}, "sites": [["Ba", "2a", 0, 0, 0], ["Ba", "4i", 0.3302, 0, 0.3275], ["U", "4i", 0.3266, 0, 0.8261], ["Pu", "2c", 0, 0, 0.5], ["S", "2b", 0, 0.5, 0], ["S", "4e", 0.25, 0.25, 0], ["S", "4i", 0.1371, 0, 0.7195], ["S", "8j", 0.1203, 0.2532, 0.3647]], "relaxed_in": "r²SCAN+rVV10", "starting_structure": "a calculated one from the Alexandria database"}, "ground_state": {"method": "r²SCAN+rVV10", "program": "dft", "energy_above_hull_meV_per_atom": 77}, "notes_on_the_results": {"notes": ["By their coarse meshes of k-points, the list's energies can be several meV off.", "The runs in the list of orders had another structure, spin state or filling of the orbitals than the ground state, so their energies don't measure the coupling of its spins.", "The crystal's relaxation moved far from the starting structure.", "The crystal's relaxation began in space group P-3m1 with 15 atoms in the primitive cell, and didn't keep that symmetry.", "The pairs that S bridges at over 140° are Pu–S–U at 5.09 Å (153°) and 5.22 Å (159°); and U–S–U at 5.23 Å (180°) and 5.42 Å (180°).", "This is the lowest state found from 18 collinear starts. The list's distances and energies, per U or Pu atom, are from rougher runs with fewer k-points, on one structure close to the final one. With the two compared states relaxed and with the full k-points, the best other state lies 9.2 meV per U or Pu atom higher. The list leaves out further states, from +54 up.", "The starting structure's symmetry leaves electrons in a partly filled degenerate level, so strains that split it were tried too, and led to this state.", "Parallel spins gain 163 meV per U or Pu atom on leaving the crystal's symmetry, under which the electrons share a degenerate level's orbitals equally. That comes from filling some of those orbitals rather than others, together with the distortion, and mostly from the filling if the atoms hardly move.", "Spin–orbit coupling, which the search of orders leaves out, splits an f shell's levels by itself, so the real crystal may gain nothing by distorting.", "It is a half-metal, with its gap in the minority spin. r²SCAN puts the filled 5f levels of uranium and plutonium too high and the empty ones too low, which can close a gap, and then makes its magnetic order and spin polarisation unreliable.", "Spin–orbit coupling takes the ground state's density of states at the Fermi level from 0.30 to 0.49 per eV per atom."]}}